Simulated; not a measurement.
{"conductor": "RuSi (CsCl type)", "space_group": "Pm-3m (221)", "shape": "a free-standing wire along [110]", "atoms_in_the_bare_cut's_repeat": "Ru12Si12", "nominal_diameter_nm_at_r²SCAN's_lattice": 0.96, "series": ["The wires of RuSi (CsCl type) along [110]"], "about": "The ballistic conductance counts the channels that are open along the current, with the atoms at rest. It's the most that this perfect periodic structure could pass, with ideal contacts, and isn't a resistivity: a real line conducts far less once it's longer than a mean free path, and roughness can scatter its surface's states most.", "method": "Plane-wave PAW DFT in VASP, in r²SCAN, PBEsol, RPBE and PBEsol+SOC, at 450 eV, with the datasets Si and Ru_pv, about 11 Å of vacuum and no dipole correction. The structure is r²SCAN's, and in PBEsol and RPBE it's scaled evenly to that method's own bulk volume, without being relaxed again. PBEsol+SOC adds spin–orbit coupling to PBEsol's converged potential, without further self-consistency. The self-consistent run, which gives the work function, has a Gaussian smearing of 0.06 eV, and k-points that span 60 Å or more. In its fixed potential we took the bands and their slopes at 46 k-points in r²SCAN, on a mesh that is 3 times as fine near the Fermi level. Our own script then continued each level linearly across its cell of that mesh, found the chemical potential at 300 K, and averaged the number of open channels over the electrons' energies. The bulk's values are calculated likewise, along the same direction. The nominal diameter and cross-section are those of a cylinder that holds the conductor's atoms at the bulk's mean volume for an atom. The excess energy is at 0 K, over as much of the bulk crystal as its atoms make. 1 fΩ m² is 10⁻¹⁵ Ω m², and one quantum is 77.5 µS.", "structure_found_by": "Of the round cuts of about this diameter through the crystal, we took the one that breaks the fewest bonds for its girth and keeps near the formula, by a count of bonds and not by DFT. It keeps r²SCAN's bulk lattice along its axis, in the shortest repeat. PBEsol relaxed all its atoms, both as cut and from a shaken start with no symmetry. The shaken one ended no lower, to within 8 meV, so r²SCAN then relaxed the other. Longer repeats and other packings weren't searched, so it needn't be the lowest form, and a real wire might reconstruct or break up. r²SCAN's relaxation has 0.1 eV of smearing, and k-points that span 80 Å or more. With those it also tried a start with parallel moments and one with mixed signs. No moment of 0.1 μB stayed that lowers the cell by 3 meV, so the final runs start with no spin. r²SCAN was also searched again with its final run's settings, from parallel and mixed moments, and the lowest settled state is taken if it's over 3 meV lower, in that method alone and with no further relaxation.", "tests": "Our sums gave free electrons' exact conductance within 1% in one, two and three dimensions, but they can miscount at a node or a small gap, usually upwards, unless the mesh there is very fine. Several metals' bulk conductances are within about 1% of those that a second code, our DFT code, gave by another method, and CoSi's and CuAl2's within 3%. A finer mesh moved most tested bulks' by at most about 1%. In six wires, of Cu, Ru, Mo, NiAl, CoSi and NbAs, a cutoff of 600 eV, 5 Å more vacuum or denser k-points in the self-consistent run moved r²SCAN's conductance by at most 1.3%, its excess energy by 0.2% and its work function by 0.09 eV (2%). Two other settings matter more. ", "lab_check": "The conductance hasn't been checked against measurements. The work functions missed our check, on 24 clean faces of ten elements, in films of 1.5 nm or more, against Derry, Kern and Worth's recommended values (as arXiv:1902.07811 quotes them). On average r²SCAN's were 0.28 eV (5.9%) off, PBEsol's 0.20 eV (4.2%) and RPBE's 0.41 eV (8.7%), mostly too low, where our mark was 5%. Their changes between faces were 38 to 43% off, against a mark of 35%, though about 89% had the right sign.", "results": {"r²SCAN": {"ballistic_conductance_along": {"[110]": {"in_quanta_of_2e2_over_h": 6.99, "per_area_of_the_cross_section_per_fOhm_m2": 0.75, "the_bulk's_per_fOhm_m2": 0.431, "over_the_bulk's": 1.74, "quanta_with_the_chemical_potential_shifted_by_eV": {"-0.2": 7.24, "-0.1": 7.0, "+0.1": 6.71, "+0.2": 6.08}, "conductivity_over_the_bulk's_if_all_states_had_one_lifetime": 0.972}}, "density_of_states_at_the_chemical_potential_per_eV_and_atom_of_the_conductor": 0.326, "the_bulk's_density_of_states": 0.118, "work_function_eV": 4.44, "excess_energy_eV_per_atom": 0.728, "excess_energy_per_nominal_surface_J_m2": 2.25}, "PBEsol": {"lengths_scaled_by": 0.9982, "ballistic_conductance_along": {"[110]": {"in_quanta_of_2e2_over_h": 6.97, "per_area_of_the_cross_section_per_fOhm_m2": 0.751, "the_bulk's_per_fOhm_m2": 0.451, "over_the_bulk's": 1.66, "quanta_with_the_chemical_potential_shifted_by_eV": {"-0.2": 7.22, "-0.1": 7.08, "+0.1": 6.48, "+0.2": 5.9}, "conductivity_over_the_bulk's_if_all_states_had_one_lifetime": 0.888}}, "density_of_states_at_the_chemical_potential_per_eV_and_atom_of_the_conductor": 0.371, "the_bulk's_density_of_states": 0.129, "work_function_eV": 4.47, "excess_energy_eV_per_atom": 0.808, "excess_energy_per_nominal_surface_J_m2": 2.51}, "RPBE": {"lengths_scaled_by": 1.011, "ballistic_conductance_along": {"[110]": {"in_quanta_of_2e2_over_h": 6.95, "per_area_of_the_cross_section_per_fOhm_m2": 0.731, "the_bulk's_per_fOhm_m2": 0.441, "over_the_bulk's": 1.66, "quanta_with_the_chemical_potential_shifted_by_eV": {"-0.2": 7.12, "-0.1": 7.03, "+0.1": 6.45, "+0.2": 6.33}, "conductivity_over_the_bulk's_if_all_states_had_one_lifetime": 0.882}}, "density_of_states_at_the_chemical_potential_per_eV_and_atom_of_the_conductor": 0.395, "the_bulk's_density_of_states": 0.135, "work_function_eV": 4.3, "excess_energy_eV_per_atom": 0.631, "excess_energy_per_nominal_surface_J_m2": 1.91}, "PBEsol+SOC": {"lengths_scaled_by": 0.9982, "ballistic_conductance_along": {"[110]": {"in_quanta_of_2e2_over_h": 6.97, "per_area_of_the_cross_section_per_fOhm_m2": 0.751, "the_bulk's_per_fOhm_m2": 0.431, "over_the_bulk's": 1.74, "quanta_with_the_chemical_potential_shifted_by_eV": {"-0.2": 7.21, "-0.1": 7.08, "+0.1": 6.53, "+0.2": 5.81}, "conductivity_over_the_bulk's_if_all_states_had_one_lifetime": 0.921}}, "density_of_states_at_the_chemical_potential_per_eV_and_atom_of_the_conductor": 0.369, "the_bulk's_density_of_states": 0.129}}, "agreement_on_the_conductance_per_area": {"[110]": {"range_across_methods_as_percent_of_their_mean": 3, "it_is": "above the bulk's in every method"}}, "inside_the_wire": {"about": "In r²SCAN. The shares of the conductance along [110] weigh each state by its projections on the atoms' spheres, which favour d orbitals.", "a_bond_joins_atoms_of_the_ideal_cut_within_A": 3.03, "percent_of_the_bulk's_bonds_lost": 27, "mean_change_in_a_bond's_length_percent": -1.6, "widest_distance_across_between_nuclei_A": 8.6, "percent_of_atoms_that_lost_a_bond": 75, "percent_of_the_conductance_on_those": 89}, "structure_in_r²SCAN": {"repeat_A": [[4.1235, 0.0, 0.0]], "currents'_directions": {"[110]": [1.0, 0.0, 0.0]}, "atoms_A": [["Ru", 0.0, 4.003, 8.66], ["Ru", 2.062, 5.997, 8.66], ["Si", 2.062, 3.96, 10.11], ["Si", 2.062, 3.96, 7.211], ["Si", 0.0, 6.04, 10.11], ["Si", 0.0, 6.04, 7.211], ["Ru", 2.062, 2.019, 8.66], ["Ru", 0.0, 4.028, 11.585], ["Ru", 0.0, 4.028, 5.735], ["Si", 0.0, 1.916, 10.169], ["Si", 0.0, 1.916, 7.152], ["Ru", 2.062, 5.972, 11.585], ["Ru", 2.062, 5.972, 5.735], ["Ru", 0.0, 7.981, 8.66], ["Si", 2.062, 8.084, 10.169], ["Si", 2.062, 8.084, 7.152], ["Ru", 2.062, 1.995, 11.428], ["Ru", 2.062, 1.995, 5.892], ["Si", 2.062, 3.838, 12.784], ["Si", 2.062, 3.838, 4.536], ["Ru", 0.0, 8.005, 11.428], ["Ru", 0.0, 8.005, 5.892], ["Si", 0.0, 6.162, 12.784], ["Si", 0.0, 6.162, 4.536]]}, "run_times": ["r²SCAN relaxation of a bulk crystal, in VASP, 2 runs (2 atoms): 12 to 34 s each on 16 vCPUs (AMD EPYC).", "r²SCAN bands of a bulk crystal, in VASP (2 atoms): 191 s on 16 vCPUs (AMD EPYC).", "PBEsol relaxation of a bulk crystal, in VASP, 2 runs (2 atoms): 7 to 14 s each on 16 vCPUs (Intel Xeon).", "PBEsol bands of a bulk crystal, in VASP (2 atoms): 105 s on 16 vCPUs (Intel Xeon).", "RPBE relaxation of a bulk crystal, in VASP, 2 runs (2 atoms): 9 to 11 s each on 16 vCPUs (AMD EPYC).", "RPBE bands of a bulk crystal, in VASP (2 atoms): 84 s on 16 vCPUs (Intel Xeon).", "PBEsol bands with spin–orbit coupling of a bulk crystal, in VASP (2 atoms): 659 s on 16 vCPUs (AMD EPYC).", "PBEsol relaxation of a wire, in VASP, 2 runs (24 atoms): 417 to 448 s each on 32 vCPUs (AMD EPYC).", "r²SCAN relaxation of a wire, in VASP (24 atoms): 723 s on 32 vCPUs (AMD EPYC).", "r²SCAN single point of a wire, in VASP, 4 runs (24 atoms): 691 to 1,190 s each on 32 vCPUs (AMD EPYC, Intel Xeon).", "r²SCAN bands of a wire, in VASP (24 atoms): 1,373 s on 32 vCPUs (AMD EPYC).", "r²SCAN single point of a bulk crystal, in VASP (2 atoms): 142 s on 16 vCPUs (AMD EPYC).", "PBEsol bands of a wire, in VASP (24 atoms): 794 s on 32 vCPUs (AMD EPYC).", "PBEsol single point of a bulk crystal, in VASP (2 atoms): 26 s on 16 vCPUs (AMD EPYC).", "RPBE bands of a wire, in VASP (24 atoms): 662 s on 32 vCPUs (AMD EPYC).", "RPBE single point of a bulk crystal, in VASP (2 atoms): 39 s on 16 vCPUs (AMD EPYC).", "PBEsol bands with spin–orbit coupling of a wire, in VASP (24 atoms): 2,541 s on 32 vCPUs (Intel Xeon)."]}